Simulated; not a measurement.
{"formula": "Fr2CuO2", "space_group": "I4/mmm", "property": "Bader charges", "method": {"name": "r²SCAN+rVV10, with Bader's analysis of the density", "program": "our DFT code", "known_error": "In our tests on over 100 crystals, our DFT code's and VASP's mean charges of an element differed by 0.01 e in the median, and by about 0.3 e at most, in perchlorates, where our DFT code's match a calculation with all the electrons."}, "notes": ["A Bader charge is not an oxidation state: in a salt it's usually smaller, and in an alloy it also counts how the atoms share the space.", "Our own script averages the atoms' charges, and gives any maximum of the density on a bond between two like atoms of a non-metal or metalloid to those atoms.", "Electrons between the atoms, as in an electride, count as an atom's unless the density has a maximum there.", "The values leave out spin–orbit coupling.", "The remaining notes are on the crystal's structure and ground state.", "Nearly all the compounds of Fr from which the hull is built are copies of like elements' compounds, so a missing competing phase is likelier than usual.", "r²SCAN binds monovalent Cu in oxides too weakly against divalent Cu and the metal, by about 0.1 eV for each Cu atom in our test against measurement. So it makes Cu₂O unstable against CuO and Cu, though the real one is stable.", "Without a U, r²SCAN+rVV10 can turn an insulating oxide or halide with moments into a metal.", "r²SCAN+rVV10 can give a metal moments that are too large, or that the real one lacks, and can choose the wrong order."], "caution": "The crystal's structure or ground state is in some doubt; see the notes after the results.", "structure": {"cell": {"a": 4.38, "c": 13.868}, "sites": [["Fr", "4e", 0, 0, 0.3473], ["Cu", "2a", 0, 0, 0], ["O", "4e", 0, 0, 0.1239]], "relaxed_in": "r²SCAN+rVV10", "starting_structure": "a guess, made by putting other elements into another crystal's structure, with its cell estimated from like compounds, by learned potentials and a fit to DFT's volumes"}, "values": {"mean_charges_e": {"Fr": 0.83, "Cu": 0.64, "O": -1.15}, "mean_basin_volumes_Å3": {"Fr": 38.5, "Cu": 21.6, "O": 17.2}}, "ground_state": {"method": "r²SCAN+rVV10", "program": "our DFT code", "energy_above_hull_meV_per_atom": 51, "magnetic_order": "ferromagnetic", "kind_of_order_is_decided_in_this_method": false}, "notes_on_the_results": {"notes": ["The remaining notes are on the crystal's structure and ground state.", "The magnetic order is undecided, since the lowest states are too close to rank with confidence."]}, "run_times": {"this_property": ["Our DFT code, r²SCAN+rVV10 single point with Bader charges (5 atoms, 784 k-points, spin-polarised): 92 s on 4 vCPUs (Intel Xeon)."]}}